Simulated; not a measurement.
{"formula": "Zn3In2Se6", "space_group": "P3m1", "property": "orbital make-up of the electronic states", "method": {"name": "r²SCAN+rVV10, with Löwdin's projections of the states", "program": "our DFT code", "known_error": "In our tests on 61 crystals, our DFT code and VASP agreed within 0.05 eV on a centre and 1 point on a share nine times in ten, but another choice of orbitals often changes a share by 10 to 60% of itself, and typically moves a centre by 0.1 eV, or by 0.3 for an early metal's d and 0.7 for a metal's p."}, "notes": ["Our DFT code projects the states on free atoms' orbitals, made orthogonal by Löwdin's method, and our own script averages over energy, so counts and shares are approximate.", "A shell's centre is the mean energy of the middle 80% of its filled states, over all its element's atoms, and its marks are the means around their 10% and 90% points. Its count includes its share of the bonds, so a formally empty shell has one too.", "In our tests against measurement (in arXiv:1505.05245 and arXiv:2007.11150), r²SCAN put the d states of Zn and Cd 1.6 to 3.2 eV too high.", "Energies are from the valence-band top, and states are counted down to −17 eV. A shell may have gaps between its marks, so its centre is a mean and needn't be a level. Weight in a distant band can pull a mark far out, and the centre too.", "The shares of the highest filled and the lowest empty state are means over any states that are degenerate with them. Those within 0.3 eV can differ, since a flatter band nearby can outweigh that state.", "The rest of the states lies in shells that aren't named, such as most elements' outer s, or in no orbital, as between the atoms. At the lowest empty state it is so large that the named shells are a poor description. Most metals' empty p shells aren't projected on, so their neighbours' counts and shares take in part of that weight.", "These states are calculated without spin–orbit coupling, which would split In 5p and Se 4p."], "caution": "Some of these results are doubtful; see the notes after them.", "values": {"filled_shells": {"Zn 3d": {"electrons_per_atom": 10.0, "centre_eV": -7.07, "lower_mark_eV": -8.4, "upper_mark_eV": -5.9}, "In 5s": {"electrons_per_atom": 1.0, "centre_eV": -7.22, "lower_mark_eV": -13.3, "upper_mark_eV": -4.5}, "In 5p": {"electrons_per_atom": 1.6, "centre_eV": null, "lower_mark_eV": null, "upper_mark_eV": -2.7}, "Se 4p": {"electrons_per_atom": 4.8, "centre_eV": -3.39, "lower_mark_eV": -6.5, "upper_mark_eV": -1.1}}, "shares_within_0.3_eV_of_the_valence_band_top_percent": {"Se 4p": 89, "Zn 3d": 6, "the rest": 4}, "shares_within_0.3_eV_of_the_conduction_band_bottom_percent": {"Se 4p": 36, "In 5s": 26, "In 5p": 1, "Zn 3d": 1, "the rest": 37}, "shares_of_the_highest_filled_state_percent": {"Se 4p": 91, "Zn 3d": 6, "the rest": 3}, "shares_of_the_lowest_empty_state_percent": {"In 5s": 29, "Se 4p": 26, "the rest": 45}}, "structure": {"cell": {"a": 4.026, "c": 19.247}, "sites": [["Zn", "1a", 0, 0, 0], ["Zn", "1a", 0, 0, 0.425], ["Zn", "1b", "1/3", "2/3", 0.5925], ["In", "1b", "1/3", "2/3", 0.1822], ["In", "1c", "2/3", "1/3", 0.7972], ["Se", "1a", 0, 0, 0.2417], ["Se", "1a", 0, 0, 0.5571], ["Se", "1a", 0, 0, 0.8771], ["Se", "1b", "1/3", "2/3", 0.0455], ["Se", "1b", "1/3", "2/3", 0.3856], ["Se", "1b", "1/3", "2/3", 0.7243]], "relaxed_in": "r²SCAN+rVV10", "starting_structure": "a calculated one from the Alexandria database"}, "ground_state": {"method": "r²SCAN+rVV10", "program": "our DFT code", "energy_above_hull_meV_per_atom": 66, "magnetic_order": "none"}, "notes_on_the_results": {"notes": ["Part of In 5p lies far down, among the s bands, which pull its lower mark down to −14.4 eV, and can pull its centre too, which comes out at −6.75 eV, so neither is given as a value.", "At the conduction-band bottom the band is so light that few k-points lie near it, so the shares within 0.3 eV of it may be off by 10 points.", "The remaining notes are on the crystal's structure and ground state.", "In r²SCAN+rVV10, a gap as narrow as this crystal's is often half the real one, or less."]}, "run_times": {"this_property": ["Our DFT code, r²SCAN+rVV10 single point with density of states (11 atoms, 300 k-points, 768-point k-mesh for the density of states): 37 s on 16 vCPUs (AMD EPYC)."]}}